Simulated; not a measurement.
{"material": "amorphous In₂O₃", "defect": "C in place of O", "method": "These results are calculated by density functional theory, in the hybrid HSE06 unless a key names another functional. The film is modelled by 6 periodic cells, with no surface, which were chosen from 8 for a low energy and a wide gap. First the learned potential PET-MAD-S 1.6 quenched them from the melt at about 60 K/ps, with springs to keep hot anions from pairing. r²SCAN then aged each by keeping whichever of over 100 local disturbances lowered it, and r²SCAN+rVV10 relaxed it to zero stress. Plain r²SCAN then relaxed its atoms once more. Each site is a random O atom of a cell. The film only relaxes about the defect, and isn't melted or annealed with it, so an impurity that was there during growth may be bonded otherwise. Our plane-wave PAW DFT code relaxed each charge at fixed volume and spin, first in r²SCAN (500 eV) from distorted starts and from the neighbouring charges' structures, and then in HSE06 (450 eV) from the best of those, at the k-point (¼, ¼, ¼), with Γ too for the band edges. Spin–orbit coupling and zero-point motion are left out. Charged cells have Kumagai and Oba's correction, and vertical levels that of Gake et al., both in our own code, with the film's dielectric constants from perturbation theory in r²SCAN, at Γ in one to three of its cells.", "known_error": "In our tests, mostly on vacancies, H and main-group guests in oxides and nitrides, a site's thermodynamic level in HSE06 moved by 0.05 eV in VASP at the same structures (root mean square), by 0.2 in a cell four times as large, and by 0.2 with 60% more starts, which moved a mean of six sites by 0.1. Most hardly moved, and a few by 1 eV or more. Those starts moved HSE06's vertical levels by 0.4 eV, and formation energies in both HSE06 and r²SCAN by 0.2, apart from two sites in Si₃N₄. Where we compared them, HSE06's gaps of such cells lay from about 1.5 eV under measured ones (SiO₂ and AlN) to about 1 over (Nb₂O₅), so whether a level near an edge is in a real film's gap isn't settled.", "check_against_measurements": "In HSE06, eleven vertical levels in amorphous oxides were 0.9 eV from measured absorption, photoemission and detrapping energies (root mean square), which misses our bar of 0.6, though an absorption also has the attraction that these leave out. The error in a change was 1.2 eV, against 2.1 for predicting none. HSE06's thermodynamic levels in two silicate glasses failed against redox potentials in melts: under 80% of pairs were in order, and changes were worse than predicting none. A melt compensates each charge and these cells don't, and the errors follow the defect's charge, by about 1 eV for each unit.", "definitions": "A level is the Fermi level at which two relaxed charges are equal in energy, whatever barrier lies between them. A vertical level keeps the atoms of its first charge, and has no attraction between electron and hole. Each method's edges are its own highest filled and lowest empty levels of the same cell with nothing added. They can be tail states, and they and the film's own traps can lie on the miscoordinated atoms that a fast quench leaves. U is the level at which a charge gains an electron less that at which it loses one. It is given only at sites where every carrier is on or beside the defect, so its mean needn't be the difference of the mean levels. A carrier counts as spread if under about half of it lies in a sphere of 15 atoms' volume. So small a cell can't hold a shallow, hydrogen-like state. A state with no unpaired electron is spin-restricted. Each method has its own state of each charge, which is the lowest that it found, except that one with a spread carrier has to be 0.7 eV lower to count, and one with a carrier trapped elsewhere 0.5 eV. Charges that weren't tried can be lower, as the film itself can trap further carriers. A bond is any contact within 0.45 Å of the covalent radii's sum that no third atom bridges at over 80°. Formation energies have the Fermi level at the method's own valence edge, and exchange atoms with graphite and O₂ molecules. They leave out what the glass itself gained, where undoing the defect shows a gain. An atom's spin or share is that in its Voronoi cell.", "charges_tried": ["+2", "+1", "0", "−1", "−2"], "site": "6 of 6", "place_angstrom": [6.36, 2.08, 1.05], "bonds_of_the_O_that_was_there_in_r2scan": "In at 2.13, In at 2.18, In at 2.25, In at 2.27 Å", "the_host_cells_atoms_by_number_of_bonds_in_r2scan": {"In": {"4": 2, "5": 14, "6": 26}, "O": {"3": 18, "4": 45}}, "structure_before_relaxing_made_from_the_r2scan_host": {"lattice_angstrom": [[11.259, -0.035, -0.654], [-0.027, 11.028, 0.091], [-0.638, 0.089, 11.024]], "positions_angstrom": {"In1": [0.72, 10.88, 9.2], "In2": [7.15, 8.45, 10.65], "In3": [4.49, 6.58, 10.65], "In4": [0.12, 1.04, 3.7], "In5": [6.17, 4.48, 4.5], "In6": [6.63, -0.08, 4.91], "In7": [7.61, 6.42, 7.94], "In8": [10.41, 7.83, 2.29], "In9": [1.18, 4.99, 9.66], "In10": [8.27, 10.17, 2.39], "In11": [10.81, 8.02, 9.07], "In12": [3.63, 9.6, 10.62], "In13": [7.71, 7.74, 4.87], "In14": [8.23, 2.53, 2.06], "In15": [1.79, 7.67, 4.61], "In16": [1.99, 6.27, 1.59], "In17": [2.97, 4.67, 5.1], "In18": [6.49, 0.82, 10.46], "In19": [0.87, 2.53, 6.79], "In20": [9.32, 2.75, 8.66], "In21": [5.06, 8.12, 2.64], "In22": [4.71, 7.29, 5.83], "In23": [-0.7, 5.95, 6.53], "In24": [1.87, 10.05, 2.02], "In25": [1.62, 2.41, 0.79], "In26": [3.01, 10.61, 6.04], "In27": [4.08, 4.63, 8.11], "In28": [4.63, 3.55, 1.15], "In29": [5.5, 9.62, 8.06], "In30": [9.04, 2.07, 5.19], "In31": [2.17, 7.76, 7.84], "In32": [10.31, 10.77, -0.1], "In33": [6.56, 4.09, 10.12], "In34": [7.63, 5.96, 1.83], "In35": [10.71, 9.65, 5.24], "In36": [3.25, 1.99, 3.69], "In37": [8.71, 10.1, 7.73], "In38": [10.16, 5.12, -0.29], "In39": [6.27, 1.98, 7.12], "In40": [0.11, 4.35, 3.65], "In41": [3.28, 1.84, 8.97], "In42": [5.28, 0.47, 1.94], "O43": [10.8, 5.76, 1.65], "O44": [1.98, 3.65, 8.28], "O45": [2.46, 2.71, 5.44], "O46": [6.4, 7.57, 1.16], "O47": [0.03, 9.66, 11.04], "O48": [4.36, 3.42, 9.99], "O49": [8.71, 8.06, 8.79], "O50": [2.01, 0.73, 7.52], "O51": [0.33, 6.61, 8.25], "O52": [1.97, 5.71, 3.6], "O53": [1.72, 1.25, 10.27], "O54": [8.78, 3.69, 0.42], "O55": [10.75, 9.52, 7.48], "O56": [9.86, 0.67, 8.89], "O57": [3.73, 7.26, 1.06], "O58": [8.85, 0.79, 0.81], "O59": [7.88, 0.71, 6.55], "O60": [6.47, 7.98, 6.83], "O61": [3.58, 1.78, 1.6], "O62": [7.17, 2.28, 9.05], "O63": [5.83, 5.66, 8.89], "O64": [2.01, 9.12, 9.42], "O65": [6.0, 6.63, 4.13], "O66": [10.35, 10.03, 3.13], "O67": [0.6, 0.63, 1.64], "O68": [1.29, 2.82, 2.88], "O69": [7.2, 10.22, 9.25], "O70": [0.07, 6.41, 10.91], "O71": [4.99, 0.82, 3.92], "O72": [8.54, 7.45, 2.99], "O73": [7.96, 0.91, 3.56], "O74": [4.39, 3.87, 3.46], "O75": [1.46, 9.16, 6.14], "O76": [-1.11, 3.02, 7.43], "O77": [10.92, 0.86, 5.14], "O78": [4.58, 0.19, 9.49], "O79": [11.7, 4.45, 5.03], "O80": [3.84, 8.84, 7.1], "O81": [8.66, 9.43, 5.66], "O82": [3.89, 9.91, 1.58], "O83": [-0.4, 3.61, 10.58], "O84": [6.63, 9.36, 3.66], "O85": [3.76, 8.4, 4.26], "O86": [5.19, 0.07, 6.49], "O87": [10.0, 2.68, 3.29], "O88": [10.95, 7.44, 4.43], "O89": [6.58, 10.27, 0.96], "O90": [7.65, 4.31, 3.07], "O91": [8.5, 6.41, -0.04], "O92": [9.36, 9.09, 0.81], "O93": [2.63, 6.5, 6.2], "O94": [7.21, 3.11, 5.65], "O95": [1.22, 8.18, 2.58], "O96": [2.67, 4.4, 0.62], "O97": [8.54, 6.17, 6.06], "O98": [4.43, 2.69, 7.41], "O99": [2.13, 0.1, 3.97], "O100": [5.13, 8.39, 9.74], "O101": [3.0, 6.17, 9.16], "O102": [8.54, 4.75, 8.85], "O103": [4.83, 5.14, 6.11], "O104": [6.05, 4.98, 0.72], "C105": [6.36, 2.08, 1.05]}}, "gap_in_hse06_ev": 1.91, "gap_in_r2scan_ev": 0.88, "levels": [{"charges": "+2/+1", "above_valence_edge_in_hse06_ev": null, "below_conduction_edge_in_hse06_ev": null, "notes_on_hse06": ["Here there is no value, as a carrier is spread over the cell at charge +2 and +1.", "Here charge +2 is the lowest of those tried in some or all of the gap, with a spread electron, so the defect probably ionises further. That state's energy and range are rough."]}, {"charges": "+1/0", "above_valence_edge_in_hse06_ev": null, "below_conduction_edge_in_hse06_ev": null, "notes_on_hse06": ["Here there is no value, as a carrier is spread over the cell at charge +1."]}, {"charges": "0/−1", "above_valence_edge_in_hse06_ev": 3.14, "below_conduction_edge_in_hse06_ev": -1.23, "above_valence_edge_in_r2scan_ev": 2.11, "notes_on_hse06": ["Here it lies above the conduction edge, so charge −1 is at best metastable."]}, {"charges": "−1/−2", "above_valence_edge_in_hse06_ev": 2.29, "below_conduction_edge_in_hse06_ev": -0.38, "above_valence_edge_in_r2scan_ev": 1.73, "notes_on_hse06": ["Here it lies above the conduction edge, so charge −2 is at best metastable."]}, {"charges": "0/−2", "above_valence_edge_in_hse06_ev": 2.72, "below_conduction_edge_in_hse06_ev": -0.8, "above_valence_edge_in_r2scan_ev": 1.92, "notes_on_hse06": ["Here it lies above the conduction edge, so charge −2 is at best metastable."]}], "vertical_levels": [{"from_charge": "0", "to_charge": "+1", "above_valence_edge_in_hse06_ev": 1.57, "below_conduction_edge_in_hse06_ev": 0.35}, {"from_charge": "−2", "to_charge": "−1", "above_valence_edge_in_hse06_ev": 1.46, "below_conduction_edge_in_hse06_ev": 0.45}], "u_by_charge_in_hse06_ev": {"−1": -0.85}, "states_in_hse06": [{"charge": "+2", "unpaired_electrons": 0, "carriers": "some spread over the cell", "lowest_of_the_charges_tried_at_fermi_levels": "throughout the gap", "bonds_of_the_added_C": "O at 1.25, O at 1.28, In at 2.16 Å", "new_bonds_between_anions": ["O48–C105 at 1.26 Å", "O61–C105 at 1.28 Å"], "unpaired_electrons_tried_in_either_method": [0, 2], "starts": {"HSE06": 2, "r²SCAN": 15}, "largest_force_ev_per_angstrom": 0.008, "relaxed_positions_of_atoms_that_moved_over_0.15_angstrom": {"In2": [7.05, 8.52, 10.83], "In6": [6.88, -0.16, 5.08], "In10": [8.35, 10.3, 2.42], "In12": [3.55, 9.8, 10.51], "In16": [1.72, 6.3, 1.6], "In17": [2.85, 4.66, 5.19], "In21": [5.0, 7.75, 2.71], "In24": [1.75, 10.02, 1.86], "In26": [3.32, 10.24, 5.44], "In27": [4.0, 4.82, 8.06], "In28": [4.29, 4.43, 1.67], "In31": [2.14, 7.91, 7.77], "In33": [6.58, 4.08, 9.9], "In34": [7.62, 5.73, 1.62], "In39": [6.34, 1.99, 7.28], "In42": [5.33, -0.31, 2.34], "O44": [2.14, 3.68, 8.38], "O45": [2.7, 2.64, 5.66], "O46": [6.32, 7.36, 1.18], "O48": [5.31, 2.17, 11.54], "O49": [8.81, 8.08, 8.63], "O50": [1.84, 0.88, 7.76], "O53": [1.93, 1.13, 10.58], "O54": [8.58, 3.93, 0.53], "O57": [3.81, 6.54, 1.42], "O59": [8.13, 0.8, 6.62], "O61": [4.08, 2.24, 1.64], "O62": [7.35, 2.2, 9.15], "O67": [0.48, 0.7, 1.57], "O68": [1.43, 2.76, 2.92], "O71": [4.73, 0.43, 4.21], "O72": [8.52, 7.08, 2.97], "O74": [4.3, 3.9, 3.68], "O75": [1.53, 9.22, 6.0], "O76": [-1.04, 3.18, 7.38], "O82": [3.8, 9.54, 1.52], "O86": [5.51, 0.16, 6.66], "O89": [6.71, 10.14, 0.91], "O90": [7.14, 4.13, 2.86], "O96": [2.47, 4.34, 0.61], "O98": [4.9, 2.99, 8.53], "O99": [2.12, 0.07, 3.69], "O104": [5.81, 4.75, 0.32], "C105": [5.12, 1.58, 1.32]}}, {"charge": "+1", "unpaired_electrons": 1, "carriers": "some spread over the cell", "bonds_of_the_added_C": "O at 1.26, O at 1.27, In at 2.17 Å", "new_bonds_between_anions": ["O48–C105 at 1.26 Å", "O61–C105 at 1.27 Å"], "atoms_with_most_spin": [{"atom": "In26", "spin": 0.05, "from_the_added_atom_angstrom": 5.0, "bonds": "O at 2.15, O at 2.19, O at 2.21, O at 2.25, O at 2.26 Å"}], "other_minima": [{"uncorrected_energy_over_this_in_hse06_ev": 1.25, "unpaired_electrons": 1, "carriers": "on or beside the defect"}], "unpaired_electrons_tried_in_either_method": [1, 3], "starts": {"HSE06": 4, "r²SCAN": 12}, "largest_force_ev_per_angstrom": 0.029, "relaxed_positions_of_atoms_that_moved_over_0.15_angstrom": {"In2": [7.05, 8.52, 10.84], "In6": [6.85, -0.16, 5.08], "In10": [8.35, 10.3, 2.43], "In12": [3.54, 9.79, 10.51], "In16": [1.72, 6.31, 1.59], "In17": [2.84, 4.66, 5.18], "In21": [4.99, 7.76, 2.71], "In24": [1.76, 10.03, 1.86], "In26": [3.34, 10.26, 5.49], "In27": [3.99, 4.82, 8.06], "In28": [4.28, 4.43, 1.67], "In31": [2.12, 7.9, 7.77], "In33": [6.56, 4.07, 9.9], "In34": [7.62, 5.72, 1.62], "In39": [6.31, 1.99, 7.27], "In42": [5.33, -0.33, 2.32], "O44": [2.13, 3.68, 8.37], "O45": [2.7, 2.65, 5.66], "O46": [6.32, 7.36, 1.18], "O48": [5.37, 2.18, 11.57], "O49": [8.8, 8.07, 8.62], "O50": [1.83, 0.88, 7.77], "O53": [1.92, 1.14, 10.58], "O54": [8.57, 3.93, 0.53], "O57": [3.81, 6.53, 1.42], "O59": [8.1, 0.79, 6.62], "O61": [4.11, 2.25, 1.63], "O62": [7.34, 2.2, 9.15], "O67": [0.46, 0.7, 1.58], "O68": [1.45, 2.76, 2.92], "O71": [4.76, 0.44, 4.19], "O72": [8.52, 7.06, 2.98], "O74": [4.3, 3.9, 3.68], "O75": [1.53, 9.21, 6.01], "O76": [-1.04, 3.19, 7.37], "O82": [3.8, 9.51, 1.51], "O86": [5.45, 0.16, 6.66], "O89": [6.73, 10.13, 0.92], "O90": [7.15, 4.13, 2.87], "O96": [2.46, 4.34, 0.61], "O98": [4.89, 3.0, 8.56], "O99": [2.12, 0.07, 3.7], "O104": [5.81, 4.76, 0.34], "C105": [5.15, 1.59, 1.32]}}, {"charge": "0", "unpaired_electrons": 0, "carriers": "on or beside the defect", "formation_energy_in_r2scan_ev": 6.9, "bonds_of_the_added_C": "O at 1.48, In at 2.12, In at 2.21, In at 2.37 Å", "new_bonds_between_anions": ["O48–C105 at 1.48 Å"], "other_minima": [{"uncorrected_energy_over_this_in_hse06_ev": -0.21, "unpaired_electrons": 0, "carriers": "some spread over the cell"}], "unpaired_electrons_tried_in_either_method": [0, 2], "starts": {"HSE06": 2, "r²SCAN": 19}, "largest_force_ev_per_angstrom": 0.038, "relaxed_positions_of_atoms_that_moved_over_0.15_angstrom": {"In2": [7.01, 8.53, 10.86], "In12": [3.43, 9.35, 10.63], "In16": [1.94, 6.41, 1.55], "In18": [6.53, 0.68, 10.33], "In28": [4.46, 3.76, 1.48], "In33": [6.66, 3.91, 10.16], "In34": [7.66, 5.81, 1.73], "In41": [3.27, 1.68, 9.11], "In42": [5.25, 0.62, 1.68], "O43": [10.91, 5.84, 1.59], "O45": [2.63, 2.72, 5.59], "O46": [6.35, 7.43, 1.26], "O48": [4.32, 2.82, 10.66], "O49": [8.84, 8.04, 8.68], "O54": [8.8, 3.97, 0.63], "O57": [3.69, 7.38, 0.88], "O59": [7.87, 0.59, 6.44], "O61": [3.46, 1.89, 1.74], "O62": [7.4, 2.25, 8.94], "O63": [5.83, 5.42, 8.95], "O64": [1.84, 8.99, 9.36], "O71": [5.01, 0.75, 3.74], "O72": [8.62, 7.14, 3.01], "O78": [4.39, -0.11, 9.43], "O81": [8.73, 9.28, 5.66], "O89": [6.7, 10.13, 0.97], "O90": [7.43, 4.22, 3.03], "O91": [8.45, 6.52, -0.14], "O98": [4.68, 2.67, 7.95], "C105": [6.12, 2.13, 0.32]}}, {"charge": "−1", "unpaired_electrons": 1, "carriers": "on or beside the defect", "formation_energy_in_r2scan_ev": 9.01, "correction_included_in_hse06_ev": 0.09, "bonds_of_the_added_C": "In at 2.15, In at 2.18, In at 2.24, In at 2.40, In at 2.41 Å", "atoms_with_most_spin": [{"atom": "C105", "spin": 0.65}, {"atom": "O48", "spin": 0.11, "from_the_added_atom_angstrom": 2.7, "bonds": "In at 2.14, In at 2.25, In at 2.27, In at 2.28 Å"}], "unpaired_electrons_tried_in_either_method": [1], "starts": {"HSE06": 1, "r²SCAN": 19}, "largest_force_ev_per_angstrom": 0.019, "relaxed_positions_of_atoms_that_moved_over_0.15_angstrom": {"In2": [7.04, 8.54, 10.82], "In12": [3.48, 9.41, 10.62], "In28": [4.53, 3.59, 1.26], "In33": [6.4, 3.86, 10.27], "In34": [7.7, 5.86, 1.73], "In42": [5.25, 0.52, 1.78], "O48": [4.18, 3.41, 10.07], "O54": [8.73, 3.94, 0.51], "O57": [3.7, 7.36, 0.92], "O63": [5.88, 5.46, 8.96], "O72": [8.58, 7.29, 2.99], "O78": [4.47, 0.01, 9.49], "O89": [6.71, 10.14, 0.97], "O91": [8.49, 6.55, -0.12], "O98": [4.49, 2.6, 7.55], "O102": [8.79, 4.84, 8.76], "C105": [6.38, 2.09, 0.83]}}, {"charge": "−2", "unpaired_electrons": 0, "formation_energy_in_r2scan_ev": 10.74, "correction_included_in_hse06_ev": 0.34, "bonds_of_the_added_C": "In at 2.12, In at 2.16, In at 2.18, In at 2.32, In at 2.33 Å", "unpaired_electrons_tried_in_either_method": [0], "starts": {"HSE06": 1, "r²SCAN": 10}, "largest_force_ev_per_angstrom": 0.044, "relaxed_positions_of_atoms_that_moved_over_0.15_angstrom": {"In2": [7.08, 8.6, 10.81], "In4": [-0.15, 1.11, 3.49], "In10": [8.4, 10.27, 2.45], "In12": [3.47, 9.47, 10.65], "In18": [6.34, 0.79, 10.33], "In24": [2.24, 10.05, 2.54], "In26": [2.98, 10.6, 6.2], "In32": [10.5, 10.74, 0.0], "In33": [6.35, 3.85, 10.3], "In34": [7.7, 5.89, 1.67], "In42": [5.41, 0.59, 1.87], "O47": [-0.04, 9.58, 10.83], "O48": [4.1, 3.51, 9.97], "O49": [8.72, 8.11, 8.64], "O54": [8.73, 3.99, 0.48], "O55": [10.73, 9.64, 7.39], "O57": [3.68, 7.42, 0.89], "O58": [9.5, 0.9, 1.3], "O63": [5.9, 5.47, 8.94], "O67": [0.92, 0.4, 1.72], "O68": [1.15, 2.78, 2.89], "O72": [8.58, 7.3, 2.97], "O77": [10.94, 0.92, 4.97], "O78": [4.44, 0.08, 9.48], "O82": [4.09, 9.96, 1.62], "O87": [9.88, 2.87, 3.33], "O89": [6.91, 10.23, 0.93], "O91": [8.54, 6.6, -0.15], "O99": [2.28, 0.13, 4.21], "O102": [8.9, 4.89, 8.7], "C105": [6.45, 2.14, 0.85]}}]}